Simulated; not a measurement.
{"step": "Ir(acac)3* → Ir(CH3C(O)CC(CH3)O)(acac)2* + H*", "covered_by": "O*, 8 in the cell, or 5.0 a nm²", "abbreviations": {"acac": "acetylacetonate, C5H7O2"}, "face": "Ir(111)", "about": "Part of a network of reactions for the thermal atomic layer deposition of Ir on itself. The slab was cut from the crystal at rev-vdW-DF2's lattice (a = 3.859 Å), and is 11.1 Å thick, with its lowest 67% of atoms held. In rev-vdW-DF2's tests of this slab with Cl, CO and an adatom, a finer k-mesh than the energies' moved an energy of adsorption by up to 0.02 eV (1.0%), a wider cell (where the site was the same) by 0.05 eV (2.3%), and more held layers by 0.06 eV (2.9%), where the percentages are of those energies' mean size.", "method": "Plane-wave PAW DFT in our DFT code. rev-vdW-DF2 made the structures and vibrations, from starts that learned potentials proposed, and r²SCAN+rVV10, optB88-vdW and RPBE are single points on those structures. optB88-vdW is close kin to rev-vdW-DF2, so their agreement shows little. RPBE has no dispersion, so it binds large fragments too weakly, to the slab and to each other. A star marks what is adsorbed. Energies are electronic, with no zero-point energy unless they say so. PET-MAD ran with D3 dispersion. The slab is Ir150, with its lowest 100 atoms held, in a cell of 1.61 nm² by 32.5 Å, with a dipole correction. Its k-mesh is 2×2 shifted for structures and 3×3 shifted for energies, which are extrapolated from a Gaussian smearing of 0.2 eV. Each energy had a search for lower electronic states. rev-vdW-DF2's also tested for a magnet, and the other methods have spin only where it found one. In a bond or a structure the slab's atoms are marked (s) and the layer's (l), and z is from the slab's highest atom under the layer alone. Atoms count as bonded within 1.22 times the sum of their covalent radii plus 0.1 Å, and hollows of different stacking aren't told apart. Wavenumbers are with the slab held still, so by the reduced mass the stretch of a bond to one of its atoms is too low, by up to about half where that atom is much the lighter. The layer is held still too, so the stretch of a heavy atom's bond to one of its light atoms can be several times too low. The layer's copies are spectators, and whatever the equation names is added to them. Every structure has that same count, which stay whole on the slab but are arranged anew, and its energy is taken against the layer alone, as its own search arranged it, which needn't be the lowest way. What is added can squeeze the spectators into the rest of a small cell, which can cost more than on a wide face at this coverage. Only a metal atom that is added, bare or in a complex, may bond to spectators, and not if one of its ligands is their like. Any other bond to one counts as another species, and so as another step. Whether such a layer would form, or last at a process's temperature, isn't tested here. Each reactant and product is at its lowest found, in a cell of its own with the whole layer. But Ir(acac)3* was sought by landing the free molecule, so a lower form may lie behind a barrier. A path may pass through such a form, and the values still count from the given one.", "the_layer_alone_in_rev-vdW-DF2": {"copies_by_their_bonds": {"O to 3 Ir": 8}}, "search": "The learned potential PET-MAD began 18 scans and 40 guesses with the bonds half made, tried tops in 64 further arrangements of the spectators, and refined the lowest. DFT tried 3 of its lowest paths, and a lower one may exist. Moves between sites, of the spectators too, are taken to be faster than the step.", "known_errors": ["Against 15 barriers of small molecules on Ru, Rh, Ir and NiAl, derived from measurements (three are those of functionals that match molecular beams, one of them RPBE), the mean absolute error was 0.41 eV (46% of the mean size) in rev-vdW-DF2, 0.50 (55%) in r²SCAN+rVV10, 0.35 (39%) in optB88-vdW and 0.16 (18%) in RPBE. On average rev-vdW-DF2 put the 7 from the gas 0.56 eV (77%) too low, the 5 splittings on the surface 0.29 eV (31%) too low and the 3 recombinations 0.28 eV (22%) too high. In rev-vdW-DF2, 29 differences between them of over 0.2 eV (0.87 on average) were 58% off, and 86% had the right sign. So rev-vdW-DF2 missed our pass mark (0.2 eV and 25%, with differences under 50% off and 85% right in sign). RPBE met it. Trends between faces are barely tested. No measured case had a halogen, a precursor or a large ligand, or was on Mo or a silicide.", "In all 26 whole reactions that were checked against tabulated enthalpies (of metal halides, carbonyls and RuO₄), all four methods put the way from the gaseous precursor to the film too far uphill, by a mean 1.6 to 1.9 eV a molecule (47% to 57% of the mean size). Their spread doesn't show this error, and how it's shared among the steps is unknown.", "That check is of clean faces. Among spectators only two values were checked, water's binding among O on Ru and CO's barrier to burning among O on Rh (with 0.44 of a layer, against the measured 0.5), and the mean absolute error was 0.18 eV (20% of the mean size) in rev-vdW-DF2, 0.33 (37%) in r²SCAN+rVV10, 0.18 (21%) in optB88-vdW and 0.27 (30%) in RPBE. These are too few for a pass.", "A lower arrangement may exist. A fragment that is no step's reactant has seldom had such a start.", "Of 161 random states and tops on covered faces, a search twice as long from another seed found one lower by over 0.1 eV for 29 (18%), by 1.12 eV at most, and only a higher one for 25. It found one for 1 of the 2 that had none.", "In 14 random cases with no spin in the narrower cells, VASP's r²SCAN+rVV10 gave the saddles' heights over their two ends within 0.008 eV of this program's on average (1.0% of their mean size), and 0.04 eV at worst."], "outcome": "The top is a saddle that was converged on DFT's forces, with a negative curvature along its mode. DFT relaxations from its two sides gave the structures before and after it. Those could stop at 0.05 eV/Å, so either may be a shelf and no true minimum.", "top_above_the_reactants_eV": {"covered": {"rev-vdW-DF2": 0.67, "r²SCAN+rVV10": 0.54, "optB88-vdW": 0.87, "RPBE": 0.99, "range": "0.45 eV, 59% of their mean size (0.33 eV without RPBE)"}, "clean": {"rev-vdW-DF2": 0.5, "r²SCAN+rVV10": 0.5, "optB88-vdW": 0.57, "RPBE": 0.55}}, "top_above_the_free_molecule_eV": {"covered": {"rev-vdW-DF2": -0.98, "r²SCAN+rVV10": -1.96, "optB88-vdW": -0.94, "RPBE": 3.14, "range": "5.10 eV, 291% of their mean size (1.02 eV without RPBE)", "signs": "differ, but only by RPBE's"}, "clean": {"rev-vdW-DF2": -1.72, "r²SCAN+rVV10": -2.56, "optB88-vdW": -1.65, "RPBE": 2.08}}, "rise_of_the_top_from_the_clean_face_eV": {"rev-vdW-DF2": 0.74, "r²SCAN+rVV10": 0.61, "optB88-vdW": 0.71, "RPBE": 1.06, "range": "0.45 eV, 58% of their mean size (0.13 eV without RPBE)", "signs": "agree"}, "rates": {"about": "By transition-state theory, at kT/h over the highest in free energy of the top and the two sides, with no tunnelling, diffusion or count of equivalent paths. Where two fragments meet, a constant is per site, and is to be multiplied by both coverages. The adsorbate's atoms vibrate harmonically on a rigid slab, with imaginary modes and those under 50 cm⁻¹ raised to that, which understates the entropy of what is loosely bound. They leave out the layer's own vibrations and the entropy of its arrangements. The products apart have no energy here, so no rise to them is counted.", "°C": [200, 300, 400], "forward": {"rev-vdW-DF2_zero_point_change_to_the_top_eV": -0.18, "rev-vdW-DF2_prefactor_over_the_top_at_300_°C_per_s": "3.9e+12", "log10_rate_constant_per_s": {"rev-vdW-DF2": [7.3, 8.3, 9.0], "r²SCAN+rVV10": [8.7, 9.4, 10.0], "optB88-vdW": [5.1, 6.5, 7.5], "RPBE": [3.9, 5.5, 6.6], "range": [4.8, 3.9, 3.4], "range_without_RPBE": [3.6, 2.9, 2.5]}}, "from_the_gas": {"about": "Of an ideal gas that is trapped at every collision, and then either leaves or takes this step, on 15 sites a nm². It assumes a free way to where the path begins, which may be a ready hole in the layer, so the real chance may be orders of magnitude lower.", "collisions_per_site_and_s_at_10_Pa": [3600.0, 3300.0, 3100.0], "log10_chance_per_collision_if_the_way_in_is_free": {"rev-vdW-DF2": [0.0, -0.2, -1.3], "r²SCAN+rVV10": [0.0, 0.0, 0.0], "optB88-vdW": [0.0, -0.4, -1.6], "RPBE": [-41.7, -36.1, -32.1], "range": [41.7, 36.1, 32.1], "range_without_RPBE": [0.0, 0.4, 1.6]}}}, "in_rev-vdW-DF2": {"apart": {"Ir(acac)3*": "C to 1 Ir (×3); O to 1 Ir", "H*": "H to 1 Ir"}, "along_the_path": {"before": {"eV_against_the_top_on_the_structures_mesh": -0.49, "parting_C8–H9_Å": 1.12, "bonded": "C to 1 Ir (×4); O to 1 Ir (×2)"}, "top": {"eV_against_the_top_on_the_structures_mesh": 0.0, "parting_C8–H9_Å": 1.54, "bonded": "C to 2 Ir; H to 1 Ir; C to 1 Ir (×3); O to 1 Ir (×2)"}, "after": {"eV_against_the_top_on_the_structures_mesh": -0.39, "parting_C8–H9_Å": 2.39, "bonded": "C to 2 Ir; H to 1 Ir; C to 1 Ir (×3); O to 1 Ir (×2)"}}, "at_the_top": {"bonds_to_the_slab_Å": {"C8–Ir(s)": [2.11, 2.27], "H9–Ir(s)": [1.66], "C10–Ir(s)": [2.11], "O15–Ir(s)": [2.18], "C36–Ir(s)": [2.2], "C38–Ir(s)": [2.2], "O43–Ir(s)": [2.08]}, "own_bonds_Å": {"C2–C6": 1.5, "Ir1–O7": 2.02, "C6–O7": 1.27, "C6–C8": 1.47, "C8–C10": 1.52, "C10–C11": 1.52, "Ir1–O15": 2.07, "C10–O15": 1.45, "C16–C20": 1.5, "Ir1–O21": 2.0, "C20–O21": 1.29, "C20–C22": 1.4, "C22–C24": 1.4, "C24–C25": 1.5, "Ir1–O29": 2.01, "C24–O29": 1.28, "C30–C34": 1.5, "Ir1–O35": 2.0, "C34–O35": 1.27, "C34–C36": 1.45, "C36–C38": 1.5, "C38–C39": 1.52, "Ir1–O43": 2.1, "C38–O43": 1.45}, "bader_charge_e": -0.33, "bader_charges_e": {"Ir1": 1.56, "C2": -0.0, "C6": 0.78, "O7": -1.05, "C8": -0.21, "C10": 0.36, "C11": 0.02, "O15": -0.92, "C16": 0.03, "C20": 0.72, "O21": -1.04, "C22": -0.05, "C24": 0.73, "C25": 0.02, "O29": -1.04, "C30": 0.01, "C34": 0.78, "O35": -1.06, "C36": -0.11, "C38": 0.35, "C39": 0.03, "O43": -0.93}, "work_function_eV": {"the_layer_alone": 6.11, "with_it": 4.1}, "wavenumbers_cm-1": "821i 29 48 53 64 74 81 83 86 93 104 114 138 147 157 173 190 195 202 209 218 226 232 235 248 257 274 279 285 290 293 312 326 333 346 398 412 430 444 467 468 476 505 514 538 540 607 611 630 637 644 652 654 685 694 698 756 757 776 822 847 912 930 932 946 955 972 994 995 1004 1014 1015 1017 1018 1021 1022 1052 1060 1116 1145 1189 1195 1237 1266 1325 1344 1345 1346 1350 1352 1352 1366 1397 1406 1408 1411 1413 1417 1420 1421 1421 1423 1427 1452 1453 1512 1520 1530 1908 2823 2932 2937 2946 2947 2956 2957 2983 2999 3005 3011 3011 3019 3030 3036 3045 3056 3057 3057 3114", "to_the_nearest_spectators_Å": ["H41–O(l) 2.46", "H14–O(l) 2.51", "H31–O(l) 2.53"], "structure_Å": "Ir1 0.00 0.00 3.30; C2 -0.84 4.21 2.97; H3 -1.68 4.41 2.28; H4 -0.14 5.05 2.87; H5 -1.26 4.15 3.98; C6 -0.20 2.90 2.64; O7 -0.65 1.91 3.30; C8 0.87 2.74 1.64; H9 1.54 4.13 1.72; C10 2.01 1.75 1.84; C11 3.05 2.09 2.90; H12 2.58 2.17 3.89; H13 3.81 1.30 2.94; H14 3.54 3.04 2.65; O15 1.53 0.38 1.96; C16 2.18 1.03 6.82; H17 1.91 1.03 7.89; H18 3.02 0.34 6.65; H19 2.52 2.04 6.54; C20 1.01 0.63 5.96; O21 1.31 0.56 4.70; C22 -0.24 0.38 6.53; H23 -0.32 0.52 7.60; C24 -1.40 -0.04 5.86; C25 -2.68 -0.24 6.62; H26 -3.47 0.38 6.16; H27 -3.01 -1.29 6.52; H28 -2.58 0.01 7.68; O29 -1.49 -0.31 4.61; C30 1.30 -4.08 3.35; H31 2.36 -3.90 3.12; H32 1.21 -4.21 4.44; H33 0.98 -4.99 2.84; C34 0.48 -2.89 2.96; O35 0.80 -1.81 3.55; C36 -0.62 -3.05 2.03; H37 -0.97 -4.09 2.12; C38 -1.82 -2.13 1.97; C39 -2.90 -2.40 3.01; H40 -2.47 -2.33 4.02; H41 -3.72 -1.68 2.92; H42 -3.30 -3.42 2.87; O43 -1.42 -0.74 1.93; Ir(s) 0.00 2.02 -0.15; Ir(s) 1.39 4.29 0.08; Ir(s) 2.77 1.93 -0.12; Ir(s) 1.44 -0.38 -0.07; Ir(s) 0.10 -2.82 -0.03; Ir(s) -2.60 -2.66 -0.02; Ir(s) -1.29 -0.35 -0.10; O(l) -5.39 -1.16 1.20; O(l) 5.57 3.51 1.25; O(l) 4.03 -3.54 1.25"}}, "notes": ["In RPBE the reactant lies above the free molecule at this structure, so barriers and rates from that state mean little there."], "doubts": ["The barrier to getting through the layer from the gas has no estimate here, and may be what limits this step."], "run_times": ["a search for a fragment's layers with the learned potential PET-MAD (179 atoms): 2,130 s on 16 vCPUs (AMD EPYC).", "anneals by molecular dynamics, and relaxations with a learned potential, and not DFT (158 atoms): 141 s on one shared H100.", "relaxations with a learned potential, and not DFT (158 atoms): 1 s on one shared H100.", "rev-vdW-DF2 relaxation of a slab in our DFT code, 4 runs (158 atoms): 162 to 243 s each on 16 vCPUs (AMD EPYC).", "a run of our DFT code that needed more memory, 2 runs (158 atoms): 204 to 214 s each on 16 vCPUs (AMD EPYC).", "rev-vdW-DF2 single point on a slab in our DFT code, with a search for lower electronic states, 3 runs (158 to 201 atoms): 683 to 1,338 s each on 32 vCPUs (AMD EPYC).", "a search for a fragment's poses with the learned potential PET-MAD (193 atoms): 1,381 s on 16 vCPUs (AMD EPYC).", "a search for a step's saddles with the learned potential PET-MAD, 2 runs (193 to 201 atoms): 1,836 to 2,074 s each on 16 vCPUs (AMD EPYC).", "a search for a fragment's poses among spectators with the learned potential PET-MAD (201 atoms): 956 s on 16 vCPUs (AMD EPYC).", "rev-vdW-DF2 search for a saddle and its ends in our DFT code, with the learned potential PET-MAD choosing the steps (201 atoms): 4,593 s on 16 vCPUs (AMD EPYC).", "r²SCAN+rVV10 single point on a slab in our DFT code, with a search for lower electronic states (158 atoms): 733 s on 16 vCPUs (AMD EPYC).", "optB88-vdW single point on a slab in our DFT code, with a search for lower electronic states (158 atoms): 217 s on 16 vCPUs (AMD EPYC).", "RPBE single point on a slab in our DFT code, with a search for lower electronic states (158 atoms): 166 s on 16 vCPUs (AMD EPYC).", "rev-vdW-DF2 single point on a slab in our DFT code, with a search for lower electronic states (158 atoms): 92 s on 16 vCPUs (AMD EPYC).", "r²SCAN+rVV10 single point on a slab in our DFT code, with a search for lower electronic states (201 atoms): 475 s on 32 vCPUs (AMD EPYC).", "optB88-vdW single point on a slab in our DFT code, with a search for lower electronic states (201 atoms): 255 s on 32 vCPUs (AMD EPYC).", "RPBE single point on a slab in our DFT code, with a search for lower electronic states (201 atoms): 160 s on 32 vCPUs (AMD EPYC).", "rev-vdW-DF2 force constants of an adsorbate by finite differences in our DFT code, 8 runs (201 atoms): 2,583 to 4,065 s each on 16 vCPUs (AMD EPYC)."]}